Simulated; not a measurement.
{"formula": "Y3ZnGe3", "space_group": "C2/m", "property": "electric field gradients and quadrupole couplings", "method": {"name": "r²SCAN", "program": "dft", "known_error": "In our tests on 74 crystals, none a known magnet or with a U, 83 quadrupole couplings lay typically 10% from the measured ones, but small ones can be far off, and in four salts with nearly degenerate d orbitals Fe's Mössbauer splittings were mostly 1.6 to 3 times too large."}, "notes": ["The gradients are for atoms at rest. Vzz is the tensor's principal value of largest size. A coupling is the size of eQVzz/h, for the isotope's tabulated quadrupole moment Q (Stone, IAEA, INDC(NDS)-0833, 2021). A site's number counts its element's sites in the structure's order.", "The gradients are those of the magnetic state, whose order, uneven filling of the orbitals or slight distortion can give a site a gradient or an asymmetry that the structure's symmetry forbids. Where it makes a site's atoms differ, the largest is given. An NQR line leaves out the hyperfine field of that order, which would split it."], "caution": "Some of these results are doubtful; see the notes after them.", "values": {"sites": {"Y1": {"Vzz_1e21_V_per_m2": 2.62, "asymmetry": 0.38}, "Y2": {"Vzz_1e21_V_per_m2": 2.09, "asymmetry": 0.8}, "Y3": {"Vzz_1e21_V_per_m2": -1.69, "asymmetry": 0.17}, "Zn": {"Vzz_1e21_V_per_m2": 1.68, "asymmetry": 0.52, "Vzz_axis": "at 76° to its shortest bond (to Ge)", "isotope": "67Zn", "quadrupole_coupling_size_MHz": 4.96, "highest_NQR_line_MHz": 1.42}, "Ge1": {"Vzz_1e21_V_per_m2": 7.7, "asymmetry": 0.56, "isotope": "73Ge", "quadrupole_coupling_size_MHz": 36.5, "highest_NQR_line_MHz": 5.92}, "Ge2": {"Vzz_1e21_V_per_m2": -10.4, "asymmetry": 0.07, "isotope": "73Ge", "quadrupole_coupling_size_MHz": 49.4, "highest_NQR_line_MHz": 8.22}, "Ge3": {"Vzz_1e21_V_per_m2": -8.78, "asymmetry": 0.84, "isotope": "73Ge", "quadrupole_coupling_size_MHz": 41.6, "highest_NQR_line_MHz": 6.52}}}, "structure": {"cell": {"a": 10.828, "b": 4.234, "c": 13.886, "beta": 109.21}, "sites": [["Y", "4i", 0.021, 0, 0.3786], ["Y", "4i", 0.1034, 0, 0.9223], ["Y", "4i", 0.2398, 0, 0.2259], ["Zn", "4i", 0.2712, 0, 0.6087], ["Ge", "4i", 0.3593, 0, 0.4513], ["Ge", "4i", 0.3804, 0, 0.9236], ["Ge", "4i", 0.4783, 0, 0.7724]], "relaxed_in": "r²SCAN", "starting_structure": "a calculated one from the Alexandria database"}, "ground_state": {"method": "r²SCAN", "program": "dft", "energy_above_hull_meV_per_atom": 52, "magnetic_order": "ferromagnetic"}, "notes_on_the_results": {"notes": ["At Y1, Y2, Y3, Ge1, Ge2 and Ge3, a coarser mesh of k-points may change the gradient by up to a quarter, or by 0.04 × 10²¹ V/m² where it is small.", "Where the asymmetry is near 1, Vzz's sign and axis say little.", "The remaining notes are on the crystal's structure and ground state.", "DFT often gives a metal weak moments that the real one lacks, so this one's may not be real."]}, "run_times": {"this_property": ["r²SCAN single point with electric field gradients, 2 runs (14 atoms, spin-polarised): 50 s (288 k-points) and 2.1 min (735 k-points) on 16 vCPUs (AMD EPYC)."]}}